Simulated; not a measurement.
{"formula": "La2RhCuZn4", "space_group": "Amm2", "property": "Bader charges", "method": {"name": "r²SCAN, with Bader's analysis of the density", "program": "our DFT code", "known_error": "In our tests on over 100 crystals, our DFT code's and VASP's mean charges of an element differed by 0.01 e in the median, and by about 0.3 e at most, in perchlorates, where our DFT code's match a calculation with all the electrons."}, "notes": ["Sites are numbered by element in the order of the structure's list, and are given only where an element's atoms differ by 0.05 e or more.", "A Bader charge is not an oxidation state: in a salt it's usually smaller, and in an alloy it also counts how the atoms share the space.", "Our own script averages the atoms' charges, and gives any maximum of the density on a bond between two like atoms of a non-metal or metalloid to those atoms.", "Electrons between the atoms, as in an electride, count as an atom's unless the density has a maximum there."], "structure": {"cell": {"a": 7.386, "b": 4.233, "c": 9.88}, "sites": [["La", "2a", 0, 0, 0], ["La", "2b", 0.5, 0, 0.1224], ["Rh", "2a", 0, 0, 0.2666], ["Cu", "2b", 0.5, 0, 0.8387], ["Zn", "4c", 0.1989, 0, 0.7153], ["Zn", "4c", 0.3096, 0, 0.4043]], "relaxed_in": "r²SCAN", "starting_structure": "a calculated one from the Open Quantum Materials Database"}, "values": {"mean_charges_e": {"La": 1.36, "Rh": -1.1, "Cu": -0.63, "Zn": -0.25}, "charges_of_unlike_sites_e": {"Zn1": -0.2, "Zn2": -0.29}, "mean_basin_volumes_Å3": {"La": 22.3, "Rh": 21.3, "Cu": 16.6, "Zn": 18.0}}, "ground_state": {"method": "r²SCAN", "program": "our DFT code", "energy_above_hull_meV_per_atom": 16, "magnetic_order": "none"}, "run_times": {"this_property": ["Our DFT code, r²SCAN single point with Bader charges (8 atoms, 600 k-points): 46 s on 4 vCPUs (AMD EPYC)."]}}